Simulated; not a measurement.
{"formula": "Mo3Sb7", "space_group": "Im-3m", "property": "sound speeds, the Debye temperature, and rough estimates of the thermal conductivity", "method": {"name": "Christoffel's equation for sound, starting from the crystal as relaxed in OFR2", "program": "VASP 6.6.1", "run_in": "OFR2", "by_quantity": ["Debye temperature, longitudinal speed of sound, transverse speed of sound: OFR2, from the elastic constants"], "in_general": "The elastic constants, from strained cells in the ground state's own method, give the speeds and the Debye temperature. Cahill's model gives the conductivity of a glass, and Slack's formula a rough one for the crystal, with no scattering calculated and the anharmonicity guessed from Poisson's ratio. In our test on 51 measured crystals, with r²SCAN's elastic constants, Slack's was typically off by a factor of 2.6, either way. The ground state's own program gives the stresses. Our own scripts fit the elastic constants to them, and apply the published formulas."}, "structure": {"cell": {"a": 9.565}, "sites": [["Mo", "12e", 0.3423, 0, 0], ["Sb", "12d", 0.25, 0, 0.5], ["Sb", "16f", 0.1611, 0.1611, 0.1611]], "relaxed_in": "OFR2", "starting_structure": "a calculated one from the Alexandria database"}, "values": {"longitudinal_sound_speed_of_a_polycrystal_in_km/s": 4.76, "shear_sound_speed_of_a_polycrystal_in_km/s": 2.54, "Debye_mean_of_the_sound_speeds_in_km/s": 2.83, "highest_sound_speed_in_any_direction_in_km/s": 4.89, "lowest_sound_speed_in_any_direction_in_km/s": 2.28, "acoustic_impedance_of_a_polycrystal_in_MRayl": 41.2, "Debye_temperature_from_the_elastic_constants_in_K": 301, "least_lattice_thermal_conductivity_at_300_K_by_Cahill's_model_in_W/(m_K)": 0.65, "lattice_thermal_conductivity_at_300_K_by_Slack's_formula_in_W/(m_K)": null}, "notes_on_the_results": {"notes": ["Sound, from the elastic constants by VASP's OFR2: in a polycrystal 4.76 km/s lengthwise and 2.54 in shear, from a bulk modulus of 121 GPa, a shear modulus of 55.8 GPa and a density of 8.65 g/cm³. Its acoustic impedance is 41.2 MRayl.", "The three waves' speeds in km/s are 4.58, 2.73 and 2.73 along a. Over all directions they range from 2.28 to 4.89.", "Debye temperature: 301 K, from a mean speed of 2.83 km/s, which is over the single crystal's directions and weights the slowest waves most.", "Cahill's model gives 0.65 W/(m K) at 300 K for the conductivity that its lattice would have as a glass, which is roughly the least that it could have.", "In OFR2 it is a metal, whose electrons carry and scatter heat, so Slack's estimate is left out."]}, "run_times": {"this_calculation": ["The learned potential PET-OMat, finite-difference Hessian to precondition DFT's relaxation, 2 runs (20 atoms): 12 to 13 s each on 4 vCPUs (Intel Xeon).", "VASP, OFR2 relaxation in a fixed cell for the elastic constants, 2 runs (20 atoms, 7×7×7 k-mesh): 57 min (5 steps) and 1.7 h (9 steps) on 32 vCPUs.", "Together these used 86 vCPU-hours."]}}